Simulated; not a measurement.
{"formula": "CuMnP2O7", "space_group": "C2", "property": "magnetic ordering temperature, exchange couplings and magnons", "method": {"name": "r²SCAN+U (U = 1.7 eV on Mn) fit to collinear orders' energies, with a classical Monte Carlo", "program": "The DFT code and UppASD 6.0.2", "known_error": "On oxides and fluorides with a U it was mostly too low, and came within a quarter of the measured ordering temperature for 7 of 9 in our first test but only 1 of 11 in a second, where it gave 0.1 to 2 times the measured one, and it was far too high for a ferromagnetic iodide."}, "notes": ["The couplings are from the energies of collinear orders, with the relaxed crystal held. 25 runs were made, in cells of up to 22 atoms. The k-meshes have 80 to 160 points.", "The magnons are from linear spin-wave theory without anisotropy.", "This fit gave KCuF₃ five times its measured temperature, so with spins on Cu its temperatures may be far too high.", "The Curie–Weiss temperature is much rougher than an ordering temperature, and can have the wrong sign where couplings compete.", "A coupling's neighbours are the number of such pairs that an atom of its first site has, on average.", "With a U the couplings and magnons may still be too strong. Classical spins order too low, which can hide that in the temperature.", "The remaining notes are on the crystal's structure and ground state.", "r²SCAN binds monovalent Cu in oxides too weakly against divalent Cu and the metal, by about 0.1 eV for each Cu atom in our test against measurement. So it makes Cu₂O unstable against CuO and Cu, though the real one is stable.", "r²SCAN+U can choose the wrong magnetic order, or give one to a crystal that really has none."], "caution": "Some of these results are doubtful; see the notes after them.", "values": {"neel_temperature_K": 59, "mean_field_temperature_K": 119, "curie_weiss_temperature_K": -37, "model_keeps_the_order": true, "magnon_bandwidth_meV": 71, "fastest_magnon_speed_km_per_s": 4.7, "slowest_magnon_speed_km_per_s": 0.22, "mean_spins_with_what_they_induce_μB": {"Cu": 0.9, "Mn": 4.9}, "chief_couplings": [{"pair": "Cu–Mn", "distance_Å": 3.21, "neighbours": 1, "spins": "opposed", "J_meV": -13.6}, {"pair": "Cu–Mn", "distance_Å": 3.51, "neighbours": 2, "spins": "opposed", "J_meV": -2.5}, {"pair": "Cu–Mn", "distance_Å": 4.92, "neighbours": 2, "spins": "parallel", "J_meV": 1.0}, {"pair": "Cu–Mn", "distance_Å": 5.18, "neighbours": 1, "spins": "opposed", "J_meV": -10.3}, {"pair": "Cu–Cu", "distance_Å": 4.53, "neighbours": 2, "spins": "opposed", "J_meV": -1.5}, {"pair": "Cu–Cu", "distance_Å": 6.39, "neighbours": 4, "spins": "opposed", "J_meV": -0.7}, {"pair": "Cu–Cu", "distance_Å": 6.75, "neighbours": 2, "spins": "parallel", "J_meV": -1.1}, {"pair": "Cu–Cu", "distance_Å": 6.98, "neighbours": 2, "spins": "opposed", "J_meV": 1.7}, {"pair": "Mn–Mn", "distance_Å": 4.53, "neighbours": 2, "spins": "opposed", "J_meV": 1.8}, {"pair": "Mn–Mn", "distance_Å": 6.98, "neighbours": 2, "spins": "opposed", "J_meV": -1.6}]}, "structure": {"cell": {"a": 6.745, "b": 8.393, "c": 4.53, "beta": 106.49}, "sites": [["Cu", "2a", 0, 0, 0], ["Mn", "2a", 0, 0.3825, 0], ["P", "4c", 0.209, 0.6932, 0.4079], ["O", "2b", 0, 0.6932, 0.5], ["O", "4c", 0.1217, 0.1874, 0.2835], ["O", "4c", 0.2147, 0.8474, 0.2308], ["O", "4c", 0.2144, 0.5466, 0.2183]], "relaxed_in": "r²SCAN+U (U = 1.7 eV on Mn)", "starting_structure": "a calculated one from the Open Quantum Materials Database"}, "ground_state": {"method": "r²SCAN+U", "program": "dft", "energy_above_hull_meV_per_atom": 30, "magnetic_order": "antiferromagnetic"}, "notes_on_the_results": {"notes": ["They are fitted to E = −Σ J e·e over pairs of unit vectors, so a positive J favours parallel spins. There are 16 couplings, out to 7.0 Å, which take in those of longer bonds. Of the couplings, 6 are too small to tell from none, and taken as none. The fit has no separate term for one bond within that reach. The fit misses the energies by 0.57 meV per spin, where those energies span 32 meV per spin. With only 7 of the couplings it misses by 0.91, so the others may be standing in for something else, and the results are rough.", "All of one atom's couplings add up to: Cu +31.1, Mn +30.5 meV. In such a sum each counts as positive where it favours this order. In the model, parallel spins lie 30 meV per spin above this order, with the structure held.", "In the model this order is stable against every small turn, so no spiral, canting or other order lies lower.", "In one direction its order has next to no stiffness, since its layers or chains are hardly coupled or since couplings cancel, and a lone layer or chain of such spins never quite orders. So the Monte Carlo's figure is only an estimate: the temperature at which the order spreads across the finite sample that was simulated, or across one of its layers. Whether and where the real crystal orders would depend on its anisotropy and on quantum fluctuations, which are left out.", "With the same couplings, quantum spins that all had one S would have mean-field and Curie–Weiss temperatures (S + 1)/S times as large as these classical ones. But the model's moments differ in size, and if the real spins do too, no such factor holds.", "The remaining notes are on the crystal's structure and ground state.", "The crystal lies 30 meV per atom above another structure of this formula, one built by analogy with a form of ZnMnP₂O₇, in space group P2_1/c.", "The crystal has moments on Cu, which has no U, and in our tests on such compounds the gap in r²SCAN+U was typically a third of HSE06's."]}, "run_times": {"this_property": ["r²SCAN+U single point, 23 runs (22 atoms, spin-polarised): from 16 s (80 k-points) to 47 s (100 k-points) on 16 vCPUs (AMD EPYC), summing to 9.1 min.", "r²SCAN+U single point, 2 runs (11 atoms, 160 k-points, spin-polarised): 39 to 61 s each on 4 vCPUs (AMD EPYC).", "UppASD, classical Heisenberg Monte Carlo temperature scan with the model's ground state and spin waves (4 spins and 26 couplings per cell, supercells of some thousands of spins): 21 s on 16 vCPUs (Intel Xeon).", "Together these used 2.6 vCPU-hours."]}}